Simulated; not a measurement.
{"material": "amorphous SiO₂/largely crystalline HfO₂ with an oxide layer of Sc, at 10.9×10¹⁴ cations/cm²", "family": "thinner and thicker dipole layers between amorphous silica and largely crystalline hafnia", "design": {"dopant": "Sc", "codopant": null, "share": 50, "cations": 12}, "added_cations_1e14_per_cm2": {"Sc": 10.88}, "method": "Learned potentials made this structure. NEP89 quenched the two films, and PET-MAD relaxed them, and then, with every mass set to 25 u, melted the middle of the stack at 5000 K, held it at 3200 K for 4.5 ps, cooled it to 1400 K in 9 ps and then to 100 K, and relaxed it. r²SCAN at 500 eV (PAW, Γ point, dipole correction) then relaxed it for up to 12 steps, towards 0.12 eV/Å. Atoms tagged 0 stayed where the potentials put them, and those tagged 2 moved as one body. The undoped stacks' and crystalline oxides' values were calculated beforehand in the DFT code, with the same PAW files. A threshold shift is the vacuum step of a blank, which is the same stack with a layer of HfO₂, less this stack's. The blank's layer has as many cations as this one. What HSE06 adds to the blank is taken from a blank with eight. No cell was tested for whether bonds still join the silica to the hafnia.", "check_against_measurements": "At this dose the method failed its check. With La, Al and Y, mean shifts from the blank were 0.37 V off, where predicting no shift gives 0.29, though the three came out in the measured order. From the stack with no layer, which wasn't the check's zero, they were 0.20 V off. The measured values were interpolated or scaled from other doses, and the other elements and quantities are unchecked at this one. Measured with Sc alone, in other stacks: −0.05 V for a whole film of its oxide, with fixed charge taken out (Adachi et al., ECS Transactions 11(4), 157, 2007).", "limits": "There is no silicon channel, gate metal or fixed charge, and the layer was put at the interface by hand. The potentials have no explicit long-range electrostatics. PET-MAD's energies favour large dipoles more than r²SCAN's do, so it probably exaggerates differences between layers. The slab's free faces can set its gap. The melt's height is fixed by an assumed volume for each oxide, which the added thickness mostly repeats.", "note": "This is one small glass. Its step scatters from glass to glass by 0.6 to 1.2 V, depending on the layer, so only the mean of many is a prediction. A state's shares are as the DFT code divides it among the atoms, and another division would give other shares.", "zero_of_the_shifts": "The blank only adds HfO₂ to HfO₂, which should shift nothing, yet its vacuum step lies 0.41 ± 0.05 V from that of the stack with no layer, for an unknown cause. So the zero of these shifts is unsure by about that much, and those from the blank were mostly more negative than the measured ones. This layer's mean shift is negative from the blank and positive from the stack with no layer, so the calculation doesn't show which way it moves a threshold.", "threshold_shift_of_all_cells_V": {"mean": -0.152, "standard_error": 0.078, "cells": 127, "mean_from_the_stack_with_no_layer": 0.263}, "r2SCAN": {"vacuum_step_hafnia_less_silica_eV": -0.113, "slab_gap_eV": 3.616, "highest_filled_state_shares": {"Si": 0.0, "O": 0.96, "Hf": 0.04, "Sc": 0.0}, "lowest_empty_state_shares": {"Si": 0.02, "O": 0.27, "Hf": 0.11, "Sc": 0.6}, "threshold_shift_V": -1.235, "largest_force_left_eV_per_angstrom": 0.237, "dopants": {"Sc": {"effective_coordination_number": 4.83, "oxygen_bond_angstrom": 2.071, "share_of_its_oxygens_on_Si": 0.41, "share_of_its_oxygens_on_Hf": 0.62}}, "Si_O_Si_bridges": 41, "oxygens_on_one_Si": 14, "O_O_bonds": 0}, "structure_from_the_learned_potentials": {"cell_angstrom": [10.5, 10.5, 30.0], "elements": "Si O Si Si Si O O O O Si O O Si O O O O O Si O O Si O O Si Si O Si O Si O O O O Si O O Si O Si O O O Si Si O Si Si Si O Si O O O Si O O O O O O O O Si O O O O O Si O O O Hf Hf Hf Hf Hf Hf O Hf O Hf O O O O O Hf Hf O O O O Hf O O O Hf O O O O O Hf O O O O Hf Hf Hf Hf O O O O O O O O Hf O Hf O O O Hf O O O O Hf O O O O Hf O Hf O O Hf O Sc O O O O O O O O Sc Sc Sc Sc O O O Sc O Sc O O O Sc Sc Sc Sc O O O Sc", "tags": "111101100011101111100011001001100010010001111001001111000110010000110111121221211111212122211222211112121211212212112211112112211122112222221222111111111111111111111111111111", "positions_angstrom": [[0.525, 5.881, 14.988], [5.933, 0.833, 13.082], [5.624, 5.773, 14.202], [2.404, 7.505, 9.666], [8.864, 7.868, 6.502], [0.361, 9.964, 11.384], [0.019, 4.715, 11.904], [5.533, 2.681, 6.84], [7.373, 4.471, 6.2], [2.384, 2.802, 9.055], [1.665, 6.53, 10.784], [9.258, 3.353, 10.287], [3.562, 3.908, 13.383], [10.433, 10.126, 8.73], [6.572, 7.593, 10.407], [8.808, 0.72, 10.072], [8.986, 8.487, 10.343], [3.153, 1.553, 9.851], [8.015, 7.441, 9.61], [9.747, 3.645, 5.551], [7.304, 3.575, 8.644], [9.928, 2.061, 5.931], [4.213, 4.955, 14.46], [0.308, 10.106, 14.318], [4.35, 5.27, 8.96], [6.373, 3.944, 7.35], [2.826, 8.873, 10.336], [0.784, 9.171, 7.718], [3.167, 4.187, 8.84], [1.38, 5.643, 12.095], [0.608, 2.111, 12.28], [6.188, 0.344, 5.821], [8.029, 0.079, 7.666], [1.421, 7.861, 8.404], [0.121, 3.182, 11.2], [2.064, 2.247, 7.592], [4.922, 0.519, 8.174], [5.728, 3.662, 11.111], [10.311, 8.581, 6.581], [8.949, 4.845, 6.332], [3.718, 6.763, 9.039], [3.042, 2.752, 14.353], [6.874, 4.727, 14.272], [8.622, 4.387, 9.221], [4.764, 1.075, 9.687], [1.906, 10.106, 7.035], [2.13, 1.106, 6.459], [9.29, 9.935, 11.058], [5.07, 1.144, 6.673], [5.334, 5.141, 7.691], [6.393, 7.493, 12.047], [5.406, 6.322, 12.677], [5.58, 2.387, 10.113], [8.358, 5.847, 9.916], [7.746, 10.481, 6.06], [3.649, 1.097, 5.875], [9.071, 6.394, 5.827], [5.193, 4.942, 10.306], [4.782, 3.33, 12.445], [9.815, 1.931, 7.56], [0.899, 1.515, 5.46], [8.45, 2.135, 14.07], [9.45, 4.824, 7.889], [9.256, 0.728, 8.499], [8.181, 7.773, 7.987], [7.981, 8.925, 5.621], [2.579, 4.577, 12.309], [7.146, 3.801, 11.852], [8.751, 1.072, 5.343], [4.97, 10.273, 12.397], [5.645, 8.81, 12.629], [1.154, 3.158, 9.96], [0.415, 8.858, 19.859], [7.011, 9.275, 24.227], [3.576, 5.88, 20.392], [8.761, 6.69, 23.128], [5.258, 1.439, 23.126], [3.526, 1.873, 19.731], [5.258, 6.688, 23.13], [2.87, 7.97, 16.902], [6.885, 0.511, 20.495], [5.432, 7.309, 18.078], [6.615, 1.104, 16.972], [4.273, 3.923, 19.923], [1.757, 0.07, 24.597], [3.208, 7.929, 19.67], [0.014, 5.282, 22.649], [0.315, 6.122, 18.645], [0.01, 9.277, 24.228], [1.758, 6.689, 23.133], [0.006, 0.031, 22.644], [1.84, 1.407, 20.884], [2.489, 0.279, 15.712], [3.507, 0.026, 22.642], [0.01, 4.025, 24.23], [7.01, 2.552, 22.838], [1.757, 2.875, 24.654], [5.332, 6.627, 20.938], [8.956, 2.476, 19.038], [7.819, 6.97, 12.675], [7.117, 2.595, 19.94], [8.76, 8.126, 24.655], [8.047, 8.146, 18.187], [5.258, 0.067, 24.599], [6.041, 3.844, 18.749], [0.01, 7.808, 22.838], [8.914, 1.001, 20.929], [5.705, 2.104, 15.476], [8.757, 0.068, 24.603], [1.559, 7.752, 18.56], [8.76, 1.44, 23.128], [3.51, 9.275, 24.226], [10.255, 5.618, 20.522], [1.759, 8.129, 24.657], [1.667, 6.228, 20.998], [2.483, 2.708, 17.895], [7.011, 0.025, 22.642], [3.508, 7.801, 22.841], [0.667, 9.385, 17.291], [8.685, 6.787, 20.924], [7.136, 5.41, 19.044], [6.989, 7.226, 19.771], [0.009, 2.559, 22.835], [8.904, 0.006, 14.302], [3.358, 0.002, 12.772], [7.01, 7.802, 22.839], [8.756, 5.317, 24.6], [9.32, 2.977, 15.803], [6.1, 9.231, 19.952], [10.381, 0.956, 18.706], [5.259, 2.875, 24.652], [3.505, 5.274, 22.646], [0.284, 0.156, 20.547], [5.059, 1.247, 20.899], [7.007, 5.276, 22.644], [3.508, 2.552, 22.839], [5.257, 5.316, 24.602], [3.508, 4.024, 24.23], [8.761, 2.876, 24.656], [1.756, 1.441, 23.124], [2.836, 5.726, 18.45], [5.26, 8.126, 24.653], [7.009, 4.023, 24.228], [1.759, 5.318, 24.609], [1.637, 1.236, 14.143], [3.042, 0.183, 18.706], [5.086, 1.928, 18.096], [8.463, 10.044, 12.438], [4.987, 10.431, 10.753], [4.886, 4.431, 17.098], [1.623, 5.044, 15.865], [8.214, 9.135, 15.611], [7.776, 0.466, 18.626], [4.48, 9.119, 18.638], [6.75, 8.133, 16.588], [6.538, 2.555, 13.678], [8.397, 5.147, 12.927], [7.596, 2.998, 17.412], [5.716, 9.797, 17.0], [0.539, 2.088, 15.595], [4.126, 6.325, 16.914], [5.618, 6.869, 15.386], [9.15, 9.719, 17.57], [9.919, 3.75, 20.208], [0.264, 7.282, 15.693], [10.062, 3.522, 17.591], [2.156, 10.462, 11.133], [1.326, 4.474, 17.726], [1.514, 8.872, 15.569], [4.043, 2.836, 16.349], [1.132, 6.382, 13.505], [8.672, 0.96, 16.28], [9.715, 4.869, 14.7], [1.566, 0.889, 17.341]]}, "structure_after_r2SCAN": {"cell_angstrom": [10.5, 10.5, 30.0], "elements": "Si O Si Si Si O O O O Si O O Si O O O O O Si O O Si O O Si Si O Si O Si O O O O Si O O Si O Si O O O Si Si O Si Si Si O Si O O O Si O O O O O O O O Si O O O O O Si O O O Hf Hf Hf Hf Hf Hf O Hf O Hf O O O O O Hf Hf O O O O Hf O O O Hf O O O O O Hf O O O O Hf Hf Hf Hf O O O O O O O O Hf O Hf O O O Hf O O O O Hf O O O O Hf O Hf O O Hf O Sc O O O O O O O O Sc Sc Sc Sc O O O Sc O Sc O O O Sc Sc Sc Sc O O O Sc", "tags": "111101100011101111100011001001100010010001111001001111000110010000110111121221211111212122211222211112121211212212112211112112211122112222221222111111111111111111111111111111", "positions_angstrom": [[0.357, 6.297, 14.848], [6.136, 0.925, 13.293], [5.434, 6.033, 14.212], [2.467, 7.619, 9.622], [8.864, 7.868, 6.502], [0.413, 10.056, 11.44], [-0.016, 4.911, 11.747], [5.533, 2.681, 6.84], [7.373, 4.471, 6.2], [2.384, 2.802, 9.055], [1.624, 6.798, 10.753], [9.176, 3.442, 10.289], [3.367, 4.069, 13.218], [10.433, 10.126, 8.73], [6.594, 7.732, 10.385], [8.852, 0.772, 10.066], [9.064, 8.525, 10.326], [3.148, 1.538, 9.87], [8.036, 7.514, 9.614], [9.747, 3.645, 5.551], [7.304, 3.575, 8.644], [9.928, 2.061, 5.931], [4.084, 5.078, 14.279], [-0.309, 10.719, 14.392], [4.35, 5.27, 8.96], [6.373, 3.944, 7.35], [2.942, 9.028, 10.193], [0.784, 9.171, 7.718], [3.167, 4.187, 8.84], [1.323, 5.837, 11.982], [0.374, 2.34, 12.297], [6.188, 0.344, 5.821], [8.029, 0.079, 7.666], [1.421, 7.861, 8.404], [0.056, 3.348, 11.131], [2.064, 2.247, 7.592], [4.922, 0.519, 8.174], [5.593, 3.713, 11.076], [10.311, 8.581, 6.581], [8.949, 4.845, 6.332], [3.718, 6.763, 9.039], [2.553, 3.145, 14.221], [6.726, 5.015, 14.356], [8.572, 4.454, 9.202], [4.778, 1.109, 9.679], [1.906, 10.106, 7.035], [2.13, 1.106, 6.459], [9.348, 9.986, 11.054], [5.07, 1.144, 6.673], [5.334, 5.141, 7.691], [6.46, 7.595, 12.024], [5.374, 6.523, 12.651], [5.475, 2.524, 9.989], [8.292, 5.902, 9.882], [7.746, 10.481, 6.06], [3.649, 1.097, 5.875], [9.071, 6.394, 5.827], [5.156, 5.047, 10.33], [4.566, 3.308, 12.352], [9.815, 1.931, 7.56], [0.899, 1.515, 5.46], [8.242, 2.733, 13.911], [9.45, 4.824, 7.889], [9.256, 0.728, 8.499], [8.181, 7.773, 7.987], [7.981, 8.925, 5.621], [2.548, 4.777, 12.042], [6.953, 3.893, 11.877], [8.751, 1.072, 5.343], [5.181, 10.394, 12.451], [5.877, 8.955, 12.679], [1.118, 3.141, 9.932], [-0.033, 9.631, 19.89], [6.456, 10.128, 24.13], [3.048, 6.612, 20.356], [8.206, 7.544, 23.031], [4.703, 2.292, 23.028], [2.984, 2.602, 19.659], [4.703, 7.542, 23.032], [2.317, 8.647, 16.904], [6.335, 1.239, 20.413], [4.866, 7.956, 17.973], [6.01, 1.72, 16.924], [3.764, 4.652, 19.846], [1.202, 0.923, 24.499], [2.744, 8.635, 19.632], [-0.542, 6.135, 22.552], [-0.239, 6.859, 18.554], [-0.545, 10.131, 24.13], [1.203, 7.542, 23.035], [-0.549, 0.885, 22.546], [1.276, 2.229, 20.781], [1.915, 0.845, 15.684], [2.952, 0.88, 22.544], [-0.546, 4.879, 24.132], [6.455, 3.405, 22.74], [1.202, 3.729, 24.556], [4.798, 7.386, 20.856], [8.424, 3.219, 18.997], [7.864, 6.995, 12.582], [6.573, 3.322, 19.84], [8.205, 8.98, 24.558], [7.474, 8.816, 18.09], [4.703, 0.921, 24.501], [5.49, 4.55, 18.66], [-0.545, 8.661, 22.74], [8.366, 1.798, 20.825], [5.149, 2.677, 15.361], [8.202, 0.921, 24.505], [1.035, 8.459, 18.611], [8.205, 2.293, 23.03], [2.954, 10.128, 24.129], [9.695, 6.397, 20.441], [1.204, 8.982, 24.559], [1.104, 7.052, 20.863], [1.95, 3.378, 17.846], [6.456, 0.878, 22.545], [2.953, 8.655, 22.743], [0.057, 9.957, 17.275], [8.131, 7.585, 20.821], [6.605, 6.105, 18.944], [6.433, 7.927, 19.684], [-0.546, 3.413, 22.738], [8.254, 0.44, 14.135], [3.591, 0.007, 12.755], [6.455, 8.655, 22.741], [8.201, 6.171, 24.502], [8.72, 3.556, 15.824], [5.569, 9.95, 19.852], [9.823, 1.676, 18.609], [4.704, 3.729, 24.555], [2.95, 6.128, 22.549], [-0.258, 0.942, 20.478], [4.534, 2.018, 20.806], [6.452, 6.129, 22.547], [2.953, 3.406, 22.741], [4.702, 6.17, 24.504], [2.953, 4.877, 24.132], [8.206, 3.73, 24.558], [1.201, 2.294, 23.027], [2.29, 6.42, 18.436], [4.704, 8.98, 24.555], [6.454, 4.877, 24.13], [1.204, 6.172, 24.511], [0.889, 1.864, 14.261], [2.53, 0.865, 18.678], [4.528, 2.622, 18.005], [8.409, 10.117, 12.338], [5.258, 10.615, 10.81], [4.334, 5.095, 17.015], [1.447, 5.641, 15.897], [7.734, 9.604, 15.538], [7.23, 1.158, 18.539], [3.952, 9.796, 18.535], [6.217, 8.67, 16.487], [6.254, 2.911, 13.713], [8.313, 5.163, 12.918], [7.08, 3.636, 17.307], [5.21, 10.39, 16.865], [-0.015, 2.656, 15.804], [3.511, 6.959, 16.856], [5.234, 7.191, 15.316], [8.543, 10.383, 17.434], [9.412, 4.521, 20.118], [-0.047, 7.755, 15.32], [9.498, 4.292, 17.521], [2.269, 10.465, 11.262], [0.801, 5.141, 17.735], [0.935, 9.484, 15.556], [3.484, 3.534, 16.236], [1.127, 6.537, 13.399], [7.948, 1.538, 16.075], [9.588, 5.228, 14.611], [1.038, 1.504, 17.338]]}, "run_times": ["melt and quench of 2 cells with the learned potential PET-MAD, 64 runs (174 atoms): 2,165 to 7,647 s each on 4 vCPUs (AMD EPYC, Intel Xeon).", "r²SCAN relaxation, 128 runs (174 atoms): 92 to 1,336 s each on 16 vCPUs (AMD EPYC, Intel Xeon).", "HSE06 single point, 4 runs (174 atoms): 486 to 856 s each on 16 vCPUs (AMD EPYC, Intel Xeon)."]}